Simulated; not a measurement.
{"formula": "LiCuU2O2Se2", "space_group": "P-4m2", "property": "magnetic ground state among collinear orders", "method": {"name": "r²SCAN", "program": "dft", "known_error": "On compounds of Ce, Yb and the actinides in our tests, it told rightly whether a magnet has a net moment or is an antiferromagnet in 29 of 41, and gave moments to 30 of 43 that have no magnetic order. Its competing phases and elements may have used any of our builds. Put on one zero, their energies agreed within 0.13 meV per atom in nine of ten, but about one magnetic run in fifty ended in another state."}, "notes": ["The moments are spins alone, and a site's is that within a sphere whose radius is about 0.4 of its atom's shortest bond.", "The values with spin–orbit coupling rest on a further run, with no atom moved and the spins started along c. All the others leave it out. A small change in an actinide's spin doesn't show that the coupling matters little.", "A partly filled 5f shell has several states in r²SCAN, and a calculation can end in one that is up to 0.1 eV per atom above the lowest, with another gap and another ranking of the magnetic orders.", "The moments on uranium are the spins alone, without the orbital moment, which opposes the spin and is usually as large or larger. The real moments on uranium, and their order, may be quite different, or they may vanish.", "r²SCAN puts the filled 5f levels of uranium too high and the empty ones too low, so the real gap may be much wider than r²SCAN's.", "With spin–orbit coupling a gap in r²SCAN is usually too narrow, so it needn't be nearer the real one than the gap without."], "caution": "Some of these results are doubtful; see the notes after them.", "values": {"magnetic_order": "antiferromagnetic", "kind_of_order_is_decided_in_this_method": true, "net_moment_μB_per_formula_unit": 0.0, "site_moments_μB": {"U": [2.28, -2.28]}, "with_spin_orbit": {"sizes_of_spin_moments_μB": {"U": 2.15}}, "without_it_on_the_same_k_points": {"sizes_of_spin_moments_μB": {"U": 2.28}}, "list_of_orders": [{"order": "the ground state's order (spins opposed in half of the U–U pairs at 3.78 Å, half at 3.98 Å and half at 6.86 Å)", "energy_meV_per_magnetic_atom": -2.1}, {"order": "spins opposed in half of the U–U pairs at 3.78 Å, all at 3.98 Å and half at 6.86 Å", "energy_meV_per_magnetic_atom": -0.3}, {"order": "parallel spins", "energy_meV_per_magnetic_atom": 0}, {"order": "spins opposed in half of the U–U pairs at 3.78 Å, 3/4 at 3.98 Å and half at 6.86 Å", "energy_meV_per_magnetic_atom": 2.2}, {"order": "spins opposed in all of the U–U pairs at 3.78 Å, none at 3.98 Å and none at 6.86 Å", "energy_meV_per_magnetic_atom": 15.2}]}, "structure": {"cell": {"a": 3.971, "c": 8.787}, "sites": [["Li", "1a", 0, 0, 0], ["Cu", "1b", 0.5, 0.5, 0], ["U", "2g", 0, 0.5, 0.3553], ["O", "1c", 0.5, 0.5, 0.5], ["O", "1d", 0, 0, 0.5], ["Se", "2g", 0, 0.5, 0.8273]], "relaxed_in": "r²SCAN", "starting_structure": "a calculated one from the Open Quantum Materials Database"}, "ground_state": {"method": "r²SCAN", "program": "dft", "energy_above_hull_meV_per_atom": 123}, "notes_on_the_results": {"notes": ["By their coarse meshes of k-points, the list's energies can be several meV off.", "Spins are opposed in half of the U–U pairs at 3.79 Å and in half at 3.97 Å.", "This is the lowest state found from nine collinear starts. The list's distances and energies, per U, are from rougher runs with fewer k-points, on the structure relaxed from parallel spins. With the two compared states relaxed and with the full k-points, this state lies 2.4 meV per U below parallel spins. The list leaves out further states, from +3.5 up.", "The ground state's band edges weren't searched for again with spin–orbit coupling, so its gap with that may be too wide."]}}